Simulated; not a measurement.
{"formula": "Sr3La(CN2)2F5", "space_group": "Cm", "property": "second-order optical susceptibility", "method": {"name": "r²SCAN perturbation theory to third order, for the electrons at low frequency with the ions held", "program": "The DFT code, with our own scripts for the figures over directions", "known_error": "In our tests on 17 crystals with gaps over 1.5 eV in r²SCAN, a main entry was typically 15% from the one measured with infrared light and at worst 3 times it, in NaNO₂, and small entries were far rougher."}, "notes": ["The response has local fields but no excitons, and keeps r²SCAN's own gap, which is about 4.4 eV on its k-mesh, though a mesh can miss the band edges.", "d is half of χ⁽²⁾, in Voigt's notation with x along a, y along b and z normal to both. Symmetry, and Kleinman's at low frequency, gives the entries that aren't listed, and all change sign in the inverted crystal.", "A powder's d is Kurtz and Perry's root mean square over orientations, which ignores phase matching. The largest d is a size, without its sign.", "Miller's ratio is the powder's d over the cube of the mean linear susceptibility.", "The remaining notes are on the crystal's structure and ground state.", "The gap in r²SCAN is typically 20 to 30% too narrow, by our tests."], "structure": {"cell": {"a": 6.573, "b": 11.541, "c": 6.548, "beta": 119.81}, "sites": [["Sr", "2a", 0, 0, 0], ["Sr", "4b", 0.1735, 0.3418, 0.3314], ["La", "2a", 0.3319, 0, 0.6646], ["C", "4b", 0.1861, 0.2486, 0.8235], ["N", "4b", 0.1132, 0.3363, 0.7015], ["N", "4b", 0.2604, 0.1604, 0.9427], ["F", "2a", 0.4129, 0, 0.3367], ["F", "2a", 0.6592, 0, 0.0682], ["F", "2a", 0.924, 0, 0.5884], ["F", "4b", 0.061, 0.1383, 0.336]], "relaxed_in": "r²SCAN", "starting_structure": "a calculated one from the Materials Project"}, "values": {"powder_d_pm_per_V": 1.69, "largest_d_with_pump_and_harmonic_polarised_alike_pm_per_V": 2.87, "light_polarised_for_that_d": "at θ = 72° from z and φ = 59° from x", "d_pm_per_V": {"d12": 1.87, "d32": 1.66, "d33": -0.97, "d13": -0.7, "d11": 0.57, "d31": 0.41}, "refractive_indices_for_light_polarised": {"at θ = 75° from z and φ = 180° from x": 1.659, "at θ = 15° from z and φ = 0° from x": 1.719, "along b": 1.864}, "miller_ratio_pm_per_V": 0.194}, "ground_state": {"method": "r²SCAN", "program": "dft", "energy_above_hull_meV_per_atom": 0, "magnetic_order": "none"}, "run_times": {"this_property": ["r²SCAN DFPT Raman tensors and χ⁽²⁾ with their ground state (15 atoms, 3×3×3 k-mesh, further k-points of its own for the field's response): 54 s on 16 vCPUs (AMD EPYC)."]}}